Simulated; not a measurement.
{"formula": "La2IrO6", "space_group": "P2_1/c", "property": "band gap and magnetic moments under pressure", "method": {"name": "r²SCAN, from cells of slightly less and more volume with the shape and atoms relaxed, at 0 K", "program": "dft", "known_error": "In our tests of r²SCAN on nine mostly stiff crystals without moments, the gap's dE/d ln V was on average 1.0 eV from the measured one and its dE/dP 7 meV per GPa, though a soft crystal's error per GPa can be many times that, and those tests say nothing of a magnet's slopes."}, "notes": ["The slopes leave out spin–orbit coupling, which can change them.", "The remaining notes are on the crystal's structure and ground state.", "With spin–orbit coupling a gap in r²SCAN is usually too narrow, so it needn't be nearer the real one than the gap without.", "The magnetic orders were compared without spin–orbit coupling, which is strong on Ir, and can change which is lowest.", "r²SCAN can choose the wrong magnetic order, or give one to a crystal that really has none."], "caution": "The crystal's structure or ground state is in some doubt; see the notes after the results.", "values": {"gap_slope_with_pressure_meV_per_GPa": -14.0, "gap_slope_with_log_volume_eV": 1.07, "least_direct_gap_slope_with_log_volume_eV": 1.05, "log_moment_slope_with_log_volume": 0.13, "hydrostatic_bulk_modulus_GPa": 76.5}, "structure": {"cell": {"a": 5.476, "b": 6.295, "c": 9.063, "beta": 122.34}, "sites": [["La", "4e", 0.2809, 0.0915, 0.7464], ["Ir", "2a", 0, 0, 0], ["O", "4e", 0.1157, 0.0481, 0.238], ["O", "4e", 0.2012, 0.7304, 0.0645], ["O", "4e", 0.3441, 0.1486, 0.0468]], "relaxed_in": "r²SCAN", "starting_structure": "a calculated one from the Alexandria database"}, "ground_state": {"method": "r²SCAN", "program": "dft", "energy_above_hull_meV_per_atom": 0, "band_gap_eV": 0.85, "band_gap_with_spin_orbit_eV": 0.72, "magnetic_order": "antiferromagnetic"}, "notes_on_the_results": {"notes": ["With 2% less and more volume (steps of 0.02 in ln V), and the shape and atoms relaxed, in the same magnetic order, the pressure changes by +1.59 and −1.47 GPa, which is a bulk modulus of 76.5 GPa. Each 1% of volume changes a by 0.56%, b by 0.04% and c by 0.48%, and the angles too.", "The r²SCAN gap changes by −21 meV when squeezed and by +22 meV when stretched, so dE/d ln V is 1.07 eV and dE/dP is −14.0 meV per GPa.", "The gap stays direct, so the least direct gap has nearly the same slope.", "The integral of the spin density's size, which is 0.33 μB per atom, changes by −0.28% when squeezed and by +0.24% when stretched, so d ln m/d ln V is 0.13.", "The remaining notes are on the crystal's structure and ground state.", "Without a U, the gap in r²SCAN of a compound with moments on an open d shell can be several times too narrow."]}, "run_times": {"this_property": ["r²SCAN relaxation in a fixed cell, 9 runs (18 atoms, 140 k-points, spin-polarised): from 38 s (2 steps) to 58 s (5 steps) on 16 vCPUs (AMD EPYC), summing to 7.4 min.", "r²SCAN single point with band energies, 3 runs (18 atoms, 140 k-points, bands at 84 k-points, spin-polarised): 34 to 49 s each on 16 vCPUs, summing to 2.0 min.", "Together these used 2.5 vCPU-hours."]}}